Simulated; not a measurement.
{"formula": "Cr4As3", "space_group": "Cm", "property": "altermagnetism and spin splitting", "method": {"name": "r²SCAN", "program": "dft", "known_error": "Its classing of a given order agreed with a second analysis for all 137 antiferromagnets in our tests, so it is as sure as the calculated order and structure."}, "notes": ["These values belong to the calculated collinear order, which may well not be the real one, and another order would have others.", "The remaining notes are on the crystal's structure and ground state.", "r²SCAN puts the magnetic metals Cr, Fe and Co too low in energy beside many of their compounds, so one that has been made can seem unstable, most of all where that element is among its competing phases.", "r²SCAN can give a metal moments that are too large, or that the real one lacks, and can choose the wrong order.", "r²SCAN's large moments on Cr made several metals' volumes over 5% too large in our tests."], "caution": "The crystal's structure or ground state is in some doubt; see the notes after the results.", "structure": {"cell": {"a": 13.219, "b": 3.666, "c": 9.671, "beta": 103.64}, "sites": [["Cr", "2a", 0, 0, 0], ["Cr", "2a", 0.0008, 0, 0.5097], ["Cr", "2a", 0.223, 0, 0.654], ["Cr", "2a", 0.3509, 0, 0.0442], ["Cr", "2a", 0.4364, 0, 0.7728], ["Cr", "2a", 0.5667, 0, 0.214], ["Cr", "2a", 0.6565, 0, 0.9545], ["Cr", "2a", 0.7757, 0, 0.3352], ["As", "2a", 0.0716, 0, 0.7779], ["As", "2a", 0.1889, 0, 0.1516], ["As", "2a", 0.3605, 0, 0.5064], ["As", "2a", 0.6364, 0, 0.4847], ["As", "2a", 0.8137, 0, 0.8389], ["As", "2a", 0.936, 0, 0.2311]], "relaxed_in": "r²SCAN", "starting_structure": "a measured one from the Crystallography Open Database"}, "values": {"is_altermagnet": false, "largest_spin_moment_within_a_sphere_μB": 3.3}, "ground_state": {"method": "r²SCAN", "program": "dft", "energy_above_hull_meV_per_atom": 40, "magnetic_order": "antiferromagnetic"}, "notes_on_the_results": {"notes": ["In the calculated order, spins are opposed in all of the Cr6–Cr8 pairs at 2.73 Å and in all of the Cr1–Cr6 pairs at 2.75 Å. An element's sites are numbered as they come in the structure. The real crystal's pattern can be another.", "It isn't an altermagnet, since a translation takes one spin's atoms to the other's, which makes the two spins' bands the same at every k-point. None of the orders that were searched is one.", "The remaining notes are on the crystal's structure and ground state.", "Its volume ends 7% larger than in the measured structure from which it began, which is beyond the usual error.", "Against the structure on which the magnetic orders were first compared, the lowest one's relaxation strains the crystal by up to 3.5% and shifts atoms by up to 0.11 Å."]}}